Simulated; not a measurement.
{"formula": "Gd2TiO5", "space_group": "P2_1/c", "property": "band gap", "method": {"name": "HSE06, without phonons or spin–orbit coupling", "program": "dft"}, "notes": ["HSE06 with spin–orbit coupling isn't set up here for magnets.", "Coordinates of k are in the reciprocal axes of the conventional cell.", "The remaining notes are on the crystal's structure and ground state.", "r²SCAN can choose the wrong magnetic order, or give one to a crystal that really has none."], "caution": "The crystal's structure or ground state is in some doubt; see the notes after the results.", "values": {"band_gap_eV": 5.52, "gap_type": "indirect", "valence_top_at": "zone-boundary point k = (0.5, 0.5, 0)", "conduction_bottom_at": "Γ", "least_direct_gap_eV": 5.67, "least_direct_gap_at": "Γ", "band_gap_with_spin_orbit_eV": null}, "structure": {"cell": {"a": 9.495, "b": 7.067, "c": 6.916, "beta": 97.53}, "sites": [["Gd", "4e", 0.0316, 0.1194, 0.228], ["Gd", "4e", 0.3489, 0.1442, 0.9716], ["Ti", "4e", 0.2992, 0.6027, 0.9733], ["O", "4e", 0.1035, 0.1198, 0.9134], ["O", "4e", 0.107, 0.6439, 0.9638], ["O", "4e", 0.2803, 0.0711, 0.2722], ["O", "4e", 0.3604, 0.0697, 0.653], ["O", "4e", 0.4042, 0.6815, 0.4821]], "relaxed_in": "r²SCAN", "starting_structure": "a calculated one from the Alexandria database"}, "ground_state": {"method": "r²SCAN", "program": "dft", "energy_above_hull_meV_per_atom": 48, "band_gap_eV": 4.37, "magnetic_order": "antiferromagnetic", "kind_of_order_is_decided_in_this_method": false}, "notes_on_the_results": {"notes": ["The remaining notes are on the crystal's structure and ground state.", "The crystal lies 48 meV per atom above another structure of this formula, one from the Materials Project in space group Pnma.", "The magnetic order is undecided, since the lowest states are too close to rank with confidence."], "on_the_method": {"known_error": "In our tests on 35 oxides of early transition metals to which it gave over 4 eV, HSE06's gap was always wider than the measured one, mostly an edge of absorption, by 1.0 eV on average."}}, "run_times": {"this_property": ["HSE06 single point with band energies (32 atoms, 12 k-points, bands at 6 k-points, spin-polarised): 3.3 min on 16 vCPUs (AMD EPYC)."]}}